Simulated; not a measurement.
{"material": "A free film of rock salt (Fm-3m) ZnO with (110) faces, 5 layers of cations thick, at its crystal's own lattice, bare", "series": ["A free film of rock salt (Fm-3m) ZnO with (110) faces, at its crystal's own lattice, bare. What changes is the thickness.", "A free film of a compound in the phase rock salt (Fm-3m) with (110) faces, 5 layers of cations thick, at its crystal's own lattice, bare. What changes is the compound."], "method": "Plane-wave PAW DFT in VASP 6.6.1, with static nuclei and a 600 eV cutoff, on a neutral periodic film of Zn5O5 with 14 Å of vacuum and a dipole correction. It was cut from the crystal's r²SCAN+rVV10 structure (indexed on a cell of 4.259, 4.259 and 4.259 Å at 90.0°, 90.0° and 90.0°), with a face of 3.012 × 4.259 Å at 90.0°. Energies are on a 3×4 k-mesh that is shifted off Γ. Levels are on a 6×4 one with Γ, which can miss a band's edge, and so are HSE06's energies, as differences from r²SCAN+rVV10's. One-shot HSE06 is HSE06's energy and levels on r²SCAN+rVV10's orbitals, without self-consistency. There is no vibrational energy, substrate or electrode. The learned potential PET-MAD, with an electrostatic term of ours, relaxed 129 arrangements of a face on 1 cut between the layers of cations, with the inside held, and then 10 whole films. With its steps, r²SCAN+rVV10 relaxed 1 structure. No larger cell was searched, and no other phase unless the film fell into it. Every atom was free, with no symmetry. The other functionals' values are single points on that structure and on its crystal's. By our own marks, a film keeps its phase if at most a twentieth of its middle layers' bonds break, as few are new, and as vectors they lie within 0.35 Å of the crystal's on average. A bond that moves by over 1.2 Å counts as broken.", "known_errors": ["r²SCAN+rVV10's bare surface energies, as means over Wulff shapes, against 17 measured on oxides, nearly all by calorimetry on powders: 28% off on average (our mark is 25%), and 7 are too large in size; the changes between them are 79% off (mark 50%), and 37 of 49 go the right way. This missed our marks. The measurements disagree too: monoclinic ZrO2 has 3.45 J/m² by its heat of solution (Radha et al., 2009), and 1.93 by that of adsorbing water (Drazin and Castro, 2015).", "r²SCAN+rVV10's shifts of the outer atoms, against 18 from diffraction on TiO2, Al2O3, MgO and ZnO: 64% off on average (our mark is 40%), and 12 are too large in size; 16 of 18 have the right sign. This missed our marks.", "The crystals' ionisation energies in HSE06, one-shot or self-consistent, against 9 from photoemission on oxides and GaN: 7% off on average (our mark is 10%), and 3 are too large in size; the changes between them are 71% off (mark 50%), and 24 of 27 go the right way. This missed our marks.", "A search with twice the effort, from another seed, found a lower form, by over 0.02 J/m², in 0 of 40 bare films that keep their phase. The largest gain was 0.00 J/m², or 0% of their mean surface energy.", "The records give the forms so found, but a film with no such start may have missed as much.", "In PBEsol, Quantum ESPRESSO's energies for each area differ from VASP's by 1.1% on average, in 82 of our bare films.", "On average over the 27 of our bare ZnO films that had both, one-shot HSE06 differs from self-consistent HSE06 by 0.4% in the energy for each area, +0.32 eV (+5.0%) in the ionisation energy and +0.09 eV (+3.4%) in the gap."], "doubts": ["Some of these results are doubtful; see the notes after them."], "thickness_at_the_crystal's_density_nm": 0.75, "r²SCAN+rVV10_phase": "Of the 18 bonds that its middle has as cut, it has broken 0, and it has made 0 new. As vectors they lie 0.06 Å from the crystal's. The coordination there is 6.0. So it keeps its phase.", "energies": {"about": "The film's energy over that of its crystal, for the area of its two faces, so it's their mean.", "surface_energy_J_per_m2": {"r²SCAN+rVV10": 2.053, "r²SCAN": 1.8, "PBEsol": 1.652, "LDA": 1.879, "one-shot HSE06": 1.682, "HSE06": 1.66, "spread_as_percent_of_the_main_value": 20}, "the_compound's_usual_phase": "wurtzite (P6₃mc)", "the_film's_energy_over_that_phase's_crystal_meV_per_cation": {"r²SCAN+rVV10": 805.5, "r²SCAN": 780.0, "PBEsol": 755.6, "LDA": 818.4, "one-shot HSE06": 795.4, "HSE06": 797.2}, "its_own_crystal's_part_of_that_meV_per_cation": {"r²SCAN+rVV10": 148.0, "r²SCAN": 203.3, "PBEsol": 226.5, "LDA": 216.6, "one-shot HSE06": 256.7, "HSE06": 265.5}}, "r²SCAN+rVV10_stress": {"about": "The film's stress beyond its crystal's, as the mean of its two faces. It's positive where a face would shrink, and x is along the cell's first axis.", "surface_stress_N_per_m": {"xx": -2.16, "yy": 7.24, "xy": 0.01}}, "levels_eV": {"the_top's_vacuum_over_the_bottom's": {"r²SCAN+rVV10": 0.0, "r²SCAN": 0.0, "PBEsol": 0.0, "LDA": 0.0}, "a_triplet's_energy_over_this_state_in_r²SCAN+rVV10": "about 2.4. "}, "r²SCAN+rVV10_structure": {"about": "Coordinations are Hoppe's effective ones, with their weighted bond lengths. An anion's charge is Bader's, with its hydrogens'. A face's anions are those down to 1.2 Å under its outer layer of cations.", "space_group_within_0.05_A": "Pmmm", "its_cut_leaves_two_like_faces": true, "the_crystal": {"coordination": 6.0, "bond_A": 2.13, "bader_charge_e": 1.32, "anions": ["1 O on 6 cations at 2.13 Å, -1.32 e"]}, "layers_of_cations_from_the_top": {"coordination": [3.9, 5.8, 6.0, 5.8, 3.9], "bond_A": [2.077, 2.107, 2.14, 2.107, 2.077], "bader_charge_e": [1.23, 1.3, 1.33, 1.3, 1.23]}, "spacings_between_them_A": [1.319, 1.581, 1.582, 1.319], "their_changes_from_the_crystal's_percent": [-12.4, 5.0, 5.0, -12.4], "each_face's_anions_and_any_foreign_ones_inside": {"top": ["1 O on 4 cations at 2.08 Å, -1.23 e"], "bottom": ["1 O on 4 cations at 2.08 Å, -1.23 e"]}, "cell_A": [[3.012, 0.0, 0.0], [0.0, 4.259, 0.0], [0.0, 0.0, 19.9]], "fractional_positions": {"O": "0.0031 0.5029 0.6485; 0.5037 0.0029 0.5768; 0.0046 0.5028 0.5000; 0.5027 0.0028 0.4232; 0.0020 0.5027 0.3515", "Zn": "0.0033 0.0039 0.6457; 0.5029 0.5034 0.5795; 0.0023 0.0033 0.5000; 0.5021 0.5032 0.4205; 0.0022 0.0033 0.3543"}}, "notes_on_the_results": {"doubts": ["The gap of the film is only 0.06 eV in r²SCAN+rVV10, so electrons may have moved between its faces or into empty states. Its k-mesh is then too coarse, so its energies and the vacuum's step are unsure, and no band edge is given."]}, "run_times": ["a crystal's r²SCAN+rVV10 relaxation in VASP, with steps from PET-MAD, 2 runs (2 to 4 atoms): 198 to 283 s each on 8 vCPUs (AMD EPYC).", "a search of the faces with the learned potential PET-MAD, 2 runs (10 atoms): 67 to 81 s each on 16 vCPUs (AMD EPYC, Intel Xeon).", "a film's r²SCAN+rVV10 relaxation in VASP, with steps from PET-MAD (10 atoms): 229 s on 8 vCPUs (Intel Xeon).", "a film's single points in VASP, in r²SCAN+rVV10, r²SCAN, PBEsol and the LDA, with Bader's charges by critic2 (10 atoms): 346 s on 8 vCPUs (Intel Xeon).", "a film's r²SCAN+rVV10 single point in VASP, as a triplet (10 atoms): 349 s on 8 vCPUs (AMD EPYC).", "a film's one-shot HSE06 single point in VASP, after one in r²SCAN+rVV10 (10 atoms): 798 s on 8 vCPUs (AMD EPYC).", "a film's HSE06 single point in VASP, after one in r²SCAN+rVV10 (10 atoms): 2,107 s on 16 vCPUs (Intel Xeon).", "a crystal's single points in VASP, in r²SCAN+rVV10, r²SCAN, PBEsol and the LDA, with Bader's charges by critic2, 3 runs (2 to 4 atoms): 131 to 258 s each on 8 vCPUs (AMD EPYC).", "a crystal's one-shot HSE06 single point in VASP, after one in r²SCAN+rVV10, 3 runs (2 to 4 atoms): 216 to 370 s each on 8 vCPUs (AMD EPYC, Intel Xeon).", "a crystal's HSE06 single point in VASP, after one in r²SCAN+rVV10 (2 atoms): 2,120 s on 16 vCPUs (AMD EPYC).", "a crystal's HSE06 single point in VASP, after one in r²SCAN+rVV10, 2 runs (2 to 4 atoms): 2,383 to 2,392 s each on 32 vCPUs (AMD EPYC)."]}